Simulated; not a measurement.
{"formula": "RbSnO(AsO4)", "space_group": "Pna2_1", "property": "Bader charges", "method": {"name": "r²SCAN, with Bader's analysis of the density", "program": "our DFT code", "known_error": "In our tests on over 100 crystals, our DFT code's and VASP's mean charges of an element differed by 0.01 e in the median, and by about 0.3 e at most, in perchlorates, where our DFT code's match a calculation with all the electrons."}, "notes": ["Sites are numbered by element in the order of the structure's list, and are given only where an element's atoms differ by 0.05 e or more.", "A Bader charge is not an oxidation state: in a salt it's usually smaller, and in an alloy it also counts how the atoms share the space.", "Our own script averages the atoms' charges, and gives any maximum of the density on a bond between two like atoms of a non-metal or metalloid to those atoms.", "The values leave out spin–orbit coupling.", "The remaining notes are on the crystal's structure and ground state.", "The gap in r²SCAN is typically 20 to 30% too narrow, by our tests."], "values": {"mean_charges_e": {"Rb": 0.89, "Sn": 2.64, "As": 2.85, "O": -1.27}, "charges_of_unlike_sites_e": {"O1": -1.26, "O2": -1.26, "O3": -1.28, "O4": -1.26, "O5": -1.26, "O6": -1.27, "O7": -1.31, "O8": -1.31, "O9": -1.27, "O10": -1.27}, "mean_basin_volumes_Å3": {"Rb": 26.4, "Sn": 9.9, "As": 7.7, "O": 16.2}}, "structure": {"cell": {"a": 13.639, "b": 6.812, "c": 10.98}, "sites": [["Rb", "4a", 0.1116, 0.1889, 0], ["Rb", "4a", 0.122, 0.7788, 0.2544], ["Sn", "4a", 0.1257, 0.4996, 0.5629], ["Sn", "4a", 0.2492, 0.7541, 0.8122], ["As", "4a", 0.0019, 0.6674, 0.8142], ["As", "4a", 0.1764, 0.0029, 0.5609], ["O", "4a", 0.0114, 0.4887, 0.4329], ["O", "4a", 0.0127, 0.5241, 0.6885], ["O", "4a", 0.0974, 0.1897, 0.2908], ["O", "4a", 0.0987, 0.8169, 0.8367], ["O", "4a", 0.103, 0.1964, 0.5895], ["O", "4a", 0.1034, 0.8079, 0.5325], ["O", "4a", 0.222, 0.4689, 0.4284], ["O", "4a", 0.2293, 0.5475, 0.6863], ["O", "4a", 0.2444, 0.467, 0.1768], ["O", "4a", 0.248, 0.5307, 0.9399]], "relaxed_in": "r²SCAN", "starting_structure": "a calculated one from the Materials Project"}, "ground_state": {"method": "r²SCAN", "program": "our DFT code", "energy_above_hull_meV_per_atom": 0, "magnetic_order": "none"}, "run_times": {"this_property": ["Our DFT code, r²SCAN single point with Bader charges (64 atoms, 54 k-points): 3.1 min on 16 vCPUs (Intel Xeon)."]}}